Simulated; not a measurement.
{"formula": "TaCuAu2", "space_group": "P4mm", "property": "relaxed structure and formation energy", "method": {"name": "r²SCAN", "program": "our DFT code", "known_error": "On alloys and other crystals with few anions or none in our tests, it missed measured formation enthalpies by 0.05 eV per atom and volumes by 1.5% on average. Its competing phases and elements may have used any of our builds. Put on one zero, their energies agreed within 0.13 meV per atom in nine of ten, but about one magnetic run in fifty ended in another state."}, "notes": ["A learned potential took the relaxation's first steps, and DFT finished it. No distortion of lower symmetry was looked for, except any that an order of spins or orbitals brings, so the crystal may be unstable against one.", "The values with spin–orbit coupling rest on a further run, with no atom moved. All the others leave it out. In our tests on six compounds, our DFT code and VASP differed by 0.01 eV per atom on average in the coupling's effect on the formation energy.", "The hull is built from a list of measured and predicted phases of these elements, in the same method. Most of those were relaxed by a learned potential and then loosely by DFT, which in a few left the potential's cell as it was.", "In our tests the cohesive energies of 22 transition metals missed by 0.4 eV per atom on average, and a compound carries its elements' errors in proportion.", "The states at the Fermi level are averaged over about 0.1 eV.", "A label such as Au1 counts that element's sites, in the structure's order.", "The formation energy is relative to bcc Ta, fcc Cu and fcc Au.", "Our list of phases has no other structure of this formula, so none was compared."], "structure": {"cell": {"a": 2.88, "c": 7.745}, "sites": [["Ta", "1a", 0, 0, 0], ["Cu", "1b", 0.5, 0.5, 0.2325], ["Au", "1a", 0, 0, 0.456], ["Au", "1b", 0.5, 0.5, 0.7365]], "relaxed_in": "r²SCAN", "before_relaxation": {"source": "a calculated one from the Alexandria database", "space_group": "P4mm", "cell": {"a": 2.894, "c": 7.907}, "sites": [["Ta", "1a", 0, 0, 0], ["Cu", "1b", 0.5, 0.5, 0.23], ["Au", "1a", 0, 0, 0.4577], ["Au", "1b", 0.5, 0.5, 0.7391]]}}, "values": {"formation_energy_eV_per_atom": -0.013, "energy_above_hull_meV_per_atom": 88, "cohesive_energy_eV_per_atom": 4.69, "band_gap_eV": 0.0, "states_at_fermi_level_per_eV_per_atom": 0.61, "unenhanced_sommerfeld_coefficient_mJ_per_K2_per_mol_of_atoms": 1.45, "density_g_per_cm3": 16.51, "volume_Å3_per_atom": 16.06, "magnetic_order": "none", "formation_energy_with_spin_orbit_eV_per_atom": -0.025, "band_gap_with_spin_orbit_eV": 0.0, "states_at_fermi_level_with_spin_orbit_per_eV_per_atom": 0.6, "dimensions_of_bonding": 3, "is_polar": true, "nearest_neighbours_Å": {"Cu–Au": 2.67, "Ta–Cu": 2.72, "Au–Au": 2.88}, "neighbours": {"Ta": "4 Cu at 2.72 Å, 4 Ta at 2.88 Å and 4 Au at 2.88 Å [cuboctahedron]", "Cu": "4 Au at 2.67 Å, 4 Ta at 2.72 Å and 4 Cu at 2.88 Å [cuboctahedron]", "Au1": "4 Cu at 2.67 Å and 8 Au (4 at 2.88 and 4 at 2.98 Å) [cuboctahedron]", "Au2": "8 Au (4 at 2.88 and 4 at 2.98 Å) and 4 Ta at 2.88 Å [cuboctahedron]"}, "lowest_mixture_of_other_formulas": [{"formula": "Cu2Au3", "space_group": "I4/mmm", "share_of_atoms": 0.417, "formation_energy_eV_per_atom": -0.05, "structure_is_from": "Alexandria"}, {"formula": "Ta3Au2", "space_group": "I4/mmm", "share_of_atoms": 0.417, "formation_energy_eV_per_atom": -0.172, "structure_is_by_analogy": true}, {"formula": "CuAu", "space_group": "P4/mmm", "share_of_atoms": 0.167, "formation_energy_eV_per_atom": -0.055, "structure_is_from": "the Materials Project"}], "energy_above_that_mixture_meV_per_atom": 88}, "notes_on_the_results": {"notes": ["No lower state came from starting with parallel or opposed spins."]}, "run_times": {"relaxation_and_ground_state": ["The learned potential PET-MAD, first guess at the structure, which DFT may not use (4 atoms): 12 s on 4 vCPUs (AMD EPYC).", "Our DFT code, r²SCAN single point, 10 runs: from 4 s (4 atoms, 486 k-points, light settings) to 28 s (8 atoms, 243 k-points, spin-polarised, light settings) on 4 vCPUs (Intel Xeon), summing to 2.2 min.", "Our DFT code, r²SCAN relaxation (4 atoms, 588 k-points, 7 steps): 11 s on 4 vCPUs (Intel Xeon).", "Our DFT code, r²SCAN relaxation (4 atoms, 3,072 k-points, 8 steps): 16 s on 16 vCPUs (Intel Xeon).", "Our DFT code, r²SCAN single point with band energies (4 atoms, 726 k-points, bands at 288 k-points): 17 s on 4 vCPUs (Intel Xeon).", "Our DFT code, r²SCAN single point with density of states (4 atoms, 2,000 k-points): 18 s on 4 vCPUs (Intel Xeon).", "Our DFT code, r²SCAN+SOC single point with density of states (4 atoms, 2,000 k-points): 25 s on 16 vCPUs (Intel Xeon).", "Together these used 24 vCPU-minutes."]}}